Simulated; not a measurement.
{"conductor": "RuAl (CsCl type)", "grain_boundary": "asymmetric 78.6° tilt boundary about [110], (0 0 1)/(-7 7 2)", "series": ["Asymmetric tilt boundaries about [110] in RuAl (CsCl type)", "The asymmetric 78.6° tilt boundary about [110], (0 0 1)/(-7 7 2) in cubic conductors"], "method_of_the_energies": "Plane-wave PAW DFT in our DFT code, at 0 K, without vibrations or spin–orbit coupling. The periodic cell has 322 atoms, and two boundaries about 24 Å apart, which an inversion makes alike. r²SCAN relaxed its atoms (to 0.015 eV/Å, on a coarser mesh, and without the program's test for saddles) and its third vector. The energies are single points on a mesh of 22 k-points in the whole zone, in a single layer along the normal, with a Gaussian smearing of 0.15 eV extrapolated to none, and with the search for lower electronic states on. Those in PBEsol and RPBE are on r²SCAN's structures, scaled evenly to each method's own bulk volume. The plane waves fade out smoothly around 450 eV in r²SCAN, 450 eV in PBEsol and 450 eV in RPBE. The boundary's energy is the excess over the perfect crystal, strained as each grain is, on the same k-points in the plane, so that much of their error cancels.", "method_of_the_resistance": "Landauer transmission at zero bias between two semi-infinite perfect crystals, from plane-wave PAW DFT in our DFT code, in r²SCAN, PBEsol and LAK (the meta-GGA of Lebeda, Aschebrock and Kümmel), all on one structure. The junction's potential comes from a slab of 369 atoms, with about 15 Å or more of each crystal, k-points that span 38 Å or more, a Gaussian smearing of 0.1 eV and no search for lower electronic states. Each crystal's potential comes from a bulk run of its own. The plane waves fade out smoothly around 450 eV in r²SCAN, 360 eV in PBEsol and 570 eV in LAK. The conductance per area, G, is averaged over the electrons' energies at 300 K, with the atoms at rest, and is summed over 68 inequivalent k-points in r²SCAN, on a fixed mesh of 22×6. With G₁ and G₂ the perfect crystals' ballistic conductances, the specific resistance is 1/G − (1/G₁ + 1/G₂)/2, a formula that takes the arriving electrons' directions to be randomised. 1 fΩ m² is 10⁻¹⁵ Ω m². The junction is one boundary of the periodic cell, cut midway to the next on each side, and not relaxed again. The program's second, refined self-consistent run was left out.", "structure_found_by": "Learned potentials only proposed the structures. 4 independent searches, and one more from their best, made 15,234 trials on the learned NEP89 and PET-MAD-XS, many with annealing, that varied the grains' slide and the boundary's number of atoms, and exchanged unlike atoms, at the crystal's own composition. The learned PET-MAD ranked the best, and another learned potential annealed the lowest again. r²SCAN relaxed 13 candidates, and this is the lowest that ended soundly, as the relaxation's mesh ranked them. No larger repeat was tried, and the search kept the boundary to a layer about 10 Å thick.", "tests": "These tests began from our usual meshes, which have a single layer of k-points along the normal. We tested one randomly drawn high-angle boundary in each of nine conductors, in r²SCAN. Grains about 1.7 times as thick changed the energy by at most 3%. Outside MoSi2, they changed the resistance by 4% in Cu and by under 2% in the rest. In six, 18 Å of each crystal in place of 11, and a finer sum over k-points, each changed the resistance by under 1%. MoSi2's changed by 7% with a longer slab and by 2% with a finer sum. Searches twice as long, from other seeds, changed the energy by at most 1.9% for eight boundaries in elemental metals and eight in compounds, but two of their resistances by 5 and 9%. For one boundary each in CoAl, RhAl, IrAl, NiSi and NiSi2, 22 Å of each crystal in place of 15 changed the resistance by at most 0.4%, though a crystal's potential had strayed by up to 0.5 eV. On 15 ordered grain boundaries in 11 conductors, 25 Å of each crystal in the slab changed the resistance by at most 0.5%. As a second code, SIESTA with TBtrans repeated 21 of our smaller general boundaries and faults in PBEsol, on the same structures and by the same formula. Of those, 9 had guests, and all were drawn at random. Our DFT code's whole resistance differed from SIESTA's by a median 0.9%, and by at most 19%.", "lab_check": "We found no usable measurement of the resistance of a boundary or fault in such a compound. On elemental metals' clean boundaries this method missed its lab check, as in earlier studies, since real polycrystals resisted up to several times as much. These energies haven't been compared with measurements.", "geometry": {"chosen": "As one of a series of tilts about [110], with unlike planes on the two sides.", "lower grain": {"plane": "(0 0 1)", "along_x": "[-1 -1 0]"}, "upper grain": {"plane": "(-7 7 2)", "along_x": "[-1 -1 0]"}, "disorientation_deg": 60.5, "that_smallest_equivalent_rotation's_axis_from_the_boundary's_normal_deg": 51, "within_Brandon's_limit_of": "Σ3, at 8.0° from it", "largest_strain_of_either_grain_in_the_plane_percent": 0.5, "r²SCAN_lattice_constants_A": [2.983, 2.983, 2.983]}, "doubts": ["Some of these results are doubtful; see the notes after them."], "energy_J_m2": {"r²SCAN": 1.69, "PBEsol": 1.68, "RPBE": 1.51}, "resistance": {"r²SCAN": {"specific_resistance_fOhm_m2": 1.51, "conductance_per_fOhm_m2": 0.4416, "perfect_crystal's_ballistic_conductance_per_fOhm_m2": {"lower grain": 1.27, "upper grain": 1.37}, "percent_of_channels_reflected": {"lower grain": 65.2, "upper grain": 67.9}, "percent_that_must_reflect_for_want_of_a_channel_at_the_same_wavevector_of_this_cell": {"lower grain": 6.0, "upper grain": 13.0}, "change_in_the_resistance_on_every_other_k_point_percent": 0.3}, "PBEsol": {"specific_resistance_fOhm_m2": 1.44, "conductance_per_fOhm_m2": 0.4563, "perfect_crystal's_ballistic_conductance_per_fOhm_m2": {"lower grain": 1.28, "upper grain": 1.37}, "percent_of_channels_reflected": {"lower grain": 64.3, "upper grain": 66.8}, "percent_that_must_reflect_for_want_of_a_channel_at_the_same_wavevector_of_this_cell": {"lower grain": 7.0, "upper grain": 13.0}, "change_in_the_resistance_on_every_other_k_point_percent": 1.2}, "LAK": {"specific_resistance_fOhm_m2": 1.59, "conductance_per_fOhm_m2": 0.4248, "perfect_crystal's_ballistic_conductance_per_fOhm_m2": {"lower grain": 1.26, "upper grain": 1.36}, "percent_of_channels_reflected": {"lower grain": 66.3, "upper grain": 68.8}, "percent_that_must_reflect_for_want_of_a_channel_at_the_same_wavevector_of_this_cell": {"lower grain": 6.0, "upper grain": 13.0}, "change_in_the_resistance_on_every_other_k_point_percent": -0.6}}, "its_range_across_methods_as_percent_of_their_mean": 10.2, "resistivity_that_one_such_boundary_across_a_line_every_10_nm_would_add_uOhm_cm": {"r²SCAN": 15.1, "PBEsol": 14.4, "LAK": 15.9}, "resistance_over_that_of_a_wall_that_scatters_every_electron_at_random": {"r²SCAN": 2.0, "PBEsol": 1.9, "LAK": 2.1}, "copper_by_the_same_methods": {"of": "the same boundary", "specific_resistance_fOhm_m2": {"r²SCAN": 0.153, "PBEsol": 0.153, "LAK": 0.157}, "this_one's_over_that": {"r²SCAN": 9.9, "PBEsol": 9.4, "LAK": 10}}, "another_form_of_this_boundary": {"about": "In r²SCAN, the highest form on which one of the searches ended, as the relaxation's mesh ranked them.", "energy_J_m2": 1.7, "specific_resistance_fOhm_m2": 1.36}, "the_boundary": {"about": "In r²SCAN, against the perfect crystal with as many atoms. An atom is disturbed if its dozen or so nearest neighbours lie, as a root mean square, over 0.26 Å from their places on either side, where one of the wrong element counts as missing.", "repeat's_area_A2": 89.4, "excess_volume_A3_per_A2": 0.39, "disturbed_atoms_per_nm2": 39.1, "thickness_of_their_layer_A": 8.5, "change_in_pairs_within_2.78_A_per_nm2": {"Al–Al": 5.6, "Al–Ru": -36.9, "Ru–Ru": 11.2}, "shortest_distances_A": {"Al–Al": {"here": 2.58, "in_the_bulk": 2.98}, "Al–Ru": {"here": 2.36, "in_the_bulk": 2.58}, "Ru–Ru": {"here": 2.47, "in_the_bulk": 2.98}}, "roomiest_hole's_distance_to_its_atoms_A": {"here": 2.22, "in_the_bulk": 1.67}}, "structure": {"repeat_in_the_plane_A": [[4.2186, 0.0, 0.0], [0.0, 21.1982, 0.0]], "lower_crystal": {"fills_the_heights_below_A": -0.744, "vectors_A": [[-2.1093, 2.1198, 0.0], [-2.1093, -2.1198, 0.0], [0.0, 0.0, 2.9763]], "atoms_A": [["Ru", 3.164, 11.659, -1.488], ["Al", 1.055, 11.659, 0.0]]}, "atoms_between_A": [["Al", 1.054, 15.92, -0.018], ["Al", 3.165, 18.036, -0.015], ["Al", 3.165, 13.796, -0.014], ["Al", 1.055, 11.666, -0.006], ["Al", 1.055, 20.144, -0.007], ["Al", 3.163, 9.532, 0.006], ["Al", 3.164, 1.054, 0.007], ["Al", 1.054, 7.402, 0.014], ["Al", 1.054, 3.162, 0.015], ["Al", 3.164, 5.278, 0.018], ["Ru", 1.056, 13.794, 1.465], ["Ru", 3.164, 15.919, 1.468], ["Ru", 3.164, 11.663, 1.471], ["Ru", 1.055, 18.039, 1.48], ["Ru", 1.055, 9.531, 1.483], ["Ru", 3.164, 20.149, 1.495], ["Ru", 3.164, 7.4, 1.498], ["Ru", 1.055, 1.058, 1.509], ["Ru", 1.055, 5.28, 1.508], ["Ru", 3.164, 3.168, 1.514], ["Al", 3.165, 13.793, 2.946], ["Al", 1.055, 11.661, 2.946], ["Al", 1.055, 15.923, 2.956], ["Al", 3.164, 9.524, 2.961], ["Al", 3.165, 18.038, 2.972], ["Al", 1.054, 7.397, 2.981], ["Al", 1.055, 20.158, 2.991], ["Al", 3.164, 5.278, 3.001], ["Al", 3.165, 1.066, 3.008], ["Al", 1.054, 3.167, 3.011], ["Ru", 3.164, 11.654, 4.418], ["Ru", 1.056, 13.79, 4.419], ["Ru", 1.055, 9.526, 4.434], ["Ru", 3.164, 15.919, 4.436], ["Ru", 1.055, 18.046, 4.461], ["Ru", 3.163, 7.394, 4.469], ["Ru", 3.164, 20.158, 4.49], ["Ru", 1.055, 5.28, 4.498], ["Ru", 1.055, 1.069, 4.518], ["Ru", 3.163, 3.174, 4.521], ["Al", 3.165, 13.791, 5.881], ["Al", 1.054, 11.66, 5.885], ["Al", 3.165, 9.52, 5.911], ["Al", 1.054, 15.922, 5.914], ["Al", 3.165, 18.038, 5.947], ["Al", 1.054, 7.404, 5.955], ["Al", 1.055, 20.163, 5.994], ["Al", 3.165, 5.276, 6.001], ["Al", 3.165, 1.072, 6.023], ["Al", 1.053, 3.177, 6.031], ["Ru", 3.162, 11.662, 7.35], ["Ru", 1.055, 13.79, 7.359], ["Ru", 1.056, 9.553, 7.386], ["Ru", 3.163, 15.896, 7.4], ["Ru", 3.163, 7.41, 7.429], ["Ru", 1.056, 18.017, 7.43], ["Ru", 3.164, 20.151, 7.472], ["Ru", 1.056, 5.296, 7.498], ["Ru", 1.056, 1.083, 7.538], ["Ru", 3.163, 3.175, 7.55], ["Al", 3.165, 13.768, 8.774], ["Al", 1.054, 11.706, 8.798], ["Al", 3.165, 9.56, 8.831], ["Al", 3.166, 17.962, 8.87], ["Al", 1.053, 15.839, 8.877], ["Al", 1.054, 7.469, 8.89], ["Al", 1.054, 20.116, 8.95], ["Al", 3.165, 5.285, 9.008], ["Al", 3.165, 1.085, 9.04], ["Al", 1.054, 3.229, 9.092], ["Ru", 3.164, 11.753, 10.316], ["Ru", 1.056, 13.775, 10.352], ["Ru", 1.055, 9.724, 10.356], ["Ru", 1.058, 17.845, 10.366], ["Ru", 3.163, 7.517, 10.382], ["Ru", 3.164, 20.104, 10.43], ["Ru", 1.055, 5.408, 10.489], ["Ru", 1.055, 1.076, 10.55], ["Ru", 3.16, 15.596, 10.558], ["Ru", 3.164, 3.194, 10.688], ["Al", 3.166, 17.966, 11.557], ["Al", 1.054, 7.701, 11.656], ["Al", 1.055, 19.986, 11.718], ["Al", 3.165, 9.703, 11.733], ["Al", 3.165, 5.446, 11.928], ["Al", 1.054, 11.718, 11.952], ["Al", 3.165, 0.937, 11.961], ["Al", 1.055, 3.396, 12.106], ["Ru", 3.166, 13.385, 12.185], ["Al", 1.056, 14.769, 12.655], ["Ru", 3.165, 16.157, 13.107], ["Ru", 1.056, 6.083, 13.379], ["Al", 1.056, 17.663, 13.403], ["Ru", 1.056, 9.528, 13.508], ["Ru", 3.164, 19.389, 13.543], ["Al", 3.165, 7.843, 13.608], ["Ru", 3.164, 3.619, 13.733], ["Al", 3.165, 11.199, 14.084], ["Al", 1.055, 20.654, 14.206], ["Ru", 1.056, 12.654, 14.271], ["Ru", 3.165, 1.031, 14.449], ["Ru", 1.056, 2.3, 14.673], ["Al", 3.166, 14.118, 14.737], ["Ru", 1.057, 15.659, 15.019], ["Ru", 3.166, 6.113, 15.321], ["Al", 1.057, 4.713, 15.323], ["Al", 3.165, 17.191, 15.427], ["Al", 1.057, 7.706, 15.581], ["Ru", 1.056, 18.611, 15.713], ["Ru", 3.165, 9.204, 15.765], ["Al", 1.056, 10.697, 16.05], ["Al", 3.165, 20.016, 16.09], ["Ru", 3.165, 12.186, 16.421], ["Ru", 1.056, 0.301, 16.446], ["Al", 1.056, 13.68, 16.724], ["Al", 3.165, 1.679, 16.833], ["Ru", 3.166, 15.159, 17.089], ["Ru", 1.056, 3.021, 17.089], ["Al", 3.165, 4.526, 17.313], ["Al", 1.056, 16.632, 17.423], ["Ru", 1.055, 5.934, 17.506], ["Al", 3.165, 7.399, 17.653], ["Ru", 3.165, 18.082, 17.792], ["Ru", 1.056, 8.86, 17.919], ["Al", 1.056, 19.505, 18.148], ["Al", 3.165, 10.299, 18.184], ["Ru", 3.165, 20.965, 18.456], ["Ru", 1.056, 11.777, 18.489], ["Al", 3.165, 13.241, 18.813], ["Al", 1.056, 1.188, 18.863], ["Ru", 3.164, 2.695, 19.098], ["Ru", 1.056, 14.702, 19.147], ["Al", 1.055, 4.166, 19.403], ["Al", 3.165, 16.163, 19.486], ["Ru", 3.165, 5.608, 19.6], ["Al", 1.056, 7.044, 19.814], ["Ru", 1.056, 17.611, 19.845], ["Ru", 3.165, 8.477, 20.05], ["Al", 3.165, 19.075, 20.182], ["Al", 1.056, 9.915, 20.304], ["Ru", 1.056, 20.524, 20.534], ["Ru", 3.166, 11.365, 20.598], ["Al", 3.165, 0.799, 20.833], ["Al", 1.057, 12.814, 20.891], ["Ru", 1.055, 2.268, 21.154], ["Ru", 3.167, 14.271, 21.221], ["Al", 3.165, 3.737, 21.422], ["Al", 1.057, 15.725, 21.552], ["Ru", 1.055, 5.189, 21.697], ["Ru", 3.166, 17.185, 21.894], ["Al", 3.165, 6.631, 21.931], ["Ru", 1.057, 8.066, 22.17], ["Al", 1.056, 18.649, 22.232], ["Al", 3.166, 9.503, 22.421], ["Ru", 3.165, 20.117, 22.566], ["Ru", 1.057, 10.952, 22.69], ["Al", 1.056, 0.391, 22.888], ["Al", 3.167, 12.397, 22.988], ["Ru", 3.165, 1.849, 23.193], ["Ru", 1.057, 13.853, 23.29], ["Al", 1.056, 3.31, 23.493], ["Al", 3.167, 15.308, 23.617], ["Ru", 3.166, 4.757, 23.771], ["Ru", 1.057, 16.776, 23.943], ["Al", 1.057, 6.205, 24.036], ["Al", 3.166, 18.242, 24.277], ["Ru", 3.166, 7.643, 24.277]], "upper_crystal": {"fills_the_heights_above_A": 24.425, "vectors_A": [[-4.2186, 0.0, 0.0], [0.0, -21.1982, 0.0], [2.1093, -9.1445, 0.2959]], "atoms_A": [["Ru", 5.276, -4.41, 23.981], ["Al", 3.166, -2.956, 24.277]]}}, "notes_on_the_results": {"doubts": ["In r²SCAN another form, within 0.01 J/m² of this one, resists 10% less.", "In PBEsol: a crystal's potential in the slab strays from its bulk's by over 0.15 eV somewhere, so the slab may be too short."]}, "run_times": ["r²SCAN relaxation of the bulk, in our DFT code (2 atoms): 8 s on 16 vCPUs (AMD EPYC).", "r²SCAN relaxation of the two strained crystals, in our DFT code (2 atoms): 16 s on one H100.", "search for the boundary's low forms, on the learned potentials NEP89, PET-MAD-XS and PET-MAD, 5 runs: 9,894 to 9,954 s each on 32 vCPUs (AMD EPYC).", "anneals by molecular dynamics, and relaxations with a learned potential, and not DFT, 3 runs (322 to 346 atoms): 648 to 728 s each on one shared H100.", "r²SCAN relaxation of a form of the boundary, in our DFT code, 12 runs (322 to 346 atoms): 17 to 31 s each on one H100.", "r²SCAN single points of the grains' perfect crystals, in our DFT code, 2 runs (2 atoms): 13 to 14 s each on one H100.", "r²SCAN relaxation of a form of the boundary, in our DFT code (332 atoms): 193 s on 32 vCPUs (AMD EPYC).", "r²SCAN single point of the bicrystal, in our DFT code, 2 runs (322 to 332 atoms): 141 to 410 s each on one H100.", "PBEsol relaxation of the bulk, in our DFT code (2 atoms): 6 s on 16 vCPUs (AMD EPYC).", "PBEsol single point of the bicrystal, in our DFT code (322 atoms): 51 s on one H100.", "PBEsol single points of the grains' perfect crystals, in our DFT code (2 atoms): 16 s on one H100.", "RPBE relaxation of the bulk, in our DFT code (2 atoms): 6 s on 16 vCPUs (AMD EPYC).", "RPBE single point of the bicrystal, in our DFT code (322 atoms): 45 s on one H100.", "RPBE single points of the grains' perfect crystals, in our DFT code (2 atoms): 23 s on one H100.", "r²SCAN transmission in our DFT code, 2 runs (369 to 373 atoms): 213 to 253 s each on one H100.", "PBEsol transmission in our DFT code (369 atoms): 193 s on one H100.", "LAK transmission in our DFT code (369 atoms): 267 s on one H100."]}